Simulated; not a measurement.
{"material": "amorphous Si₅₀B₃₁Ti₁₉ oxide", "nominal_atomic_percent": {"B": 10.9, "O": 64.85, "Si": 17.57, "Ti": 6.68}, "how_its_cells_were_made": "The learned potential PET-MAD-S 1.6 cooled 6 melts of about 99 atoms (starting temperature 4300 to 4500 K) at 120 K/ps, with its pressure corrected to DFT's, to 45% of their starting temperature, and then to 300 K in a few ps. VASP, in r²SCAN+rVV10 without spin, then relaxed each glass's atoms and volume at 0 K. Springs kept the hot anions from pairing. So fast a quench leaves more disorder than a real glass has, and the composition may really crystallise or unmix.", "cell": "Number 5 of 6. One cell's values scatter about the glass's.", "atoms_in_the_cell": {"B": 10, "O": 63, "Si": 17, "Ti": 7}, "structure": {"method": "A learned potential's quench, last relaxed in r²SCAN+rVV10 by our DFT code.", "cubic_cell_side_angstrom": 11.082, "positions_angstrom": {"B": [[1.45, 7.29, 2.25], [6.62, 4.96, 0.88], [10.7, 8.59, 9.44], [0.19, 4.98, 6.72], [5.41, 5.45, 2.92], [0.71, 3.12, 5.07], [8.84, 5.8, 1.12], [4.18, 0.21, 0.85], [5.81, 9.86, 5.56], [2.27, 4.93, 9.92]], "O": [[2.14, 10.82, 6.73], [10.09, 5.88, 0.6], [1.67, 5.99, 2.56], [10.25, 5.86, 6.65], [1.27, 5.38, 7.48], [7.73, 4.98, 6.97], [5.24, 4.19, 8.62], [4.56, 10.17, 0.17], [4.1, 8.27, 1.91], [4.97, 9.51, 4.55], [7.29, 0.15, 11.06], [8.35, 1.43, 6.38], [9.05, 10.12, 1.74], [9.07, 1.2, 3.21], [2.67, 3.69, 9.66], [0.57, 8.72, 5.58], [4.17, 4.96, 3.25], [0.56, 3.6, 3.79], [8.43, 7.49, 7.32], [6.08, 2.41, 7.1], [1.29, 1.88, 5.27], [1.69, 2.04, 7.9], [6.41, 8.85, 6.26], [3.78, 5.55, 6.8], [3.05, 5.97, 9.27], [10.86, 10.3, 3.66], [0.19, 9.31, 8.43], [0.06, 0.79, 1.58], [6.81, 11.0, 2.84], [4.15, 1.74, 8.84], [8.47, 6.45, 2.25], [5.47, 4.85, 5.34], [2.0, 1.31, 10.43], [5.85, 6.58, 8.17], [7.28, 9.4, 8.74], [7.19, 2.19, 1.59], [6.83, 2.07, 4.37], [4.93, 1.34, 0.69], [0.14, 3.76, 6.14], [2.53, 7.83, 7.5], [7.82, 8.66, 3.53], [5.76, 6.72, 3.33], [5.02, 7.7, 10.55], [10.25, 7.7, 3.63], [3.06, 0.24, 1.63], [1.02, 7.6, 0.98], [0.08, 7.32, 9.67], [9.71, 9.12, 10.21], [3.52, 6.91, 4.76], [2.64, 4.29, 4.92], [9.01, 0.46, 8.77], [2.26, 3.01, 1.77], [5.62, 5.11, 11.05], [8.79, 9.96, 6.66], [10.79, 0.6, 6.84], [8.34, 6.44, 4.89], [6.64, 8.88, 1.21], [7.91, 5.07, 0.44], [1.28, 5.26, 10.73], [6.51, 2.32, 9.91], [1.58, 8.32, 3.16], [6.04, 0.08, 5.92], [6.3, 4.74, 2.18]], "Si": [[9.26, 0.35, 7.16], [0.32, 6.54, 11.06], [7.56, 9.67, 2.28], [7.7, 8.91, 7.25], [7.47, 1.42, 3.02], [6.49, 1.51, 0.26], [2.61, 6.24, 7.64], [8.7, 6.16, 6.44], [6.8, 1.5, 5.91], [2.62, 2.15, 9.21], [1.23, 1.09, 6.68], [3.9, 5.31, 5.04], [8.69, 7.3, 3.58], [5.51, 2.59, 8.65], [10.06, 0.08, 2.53], [5.07, 8.74, 0.71], [0.27, 8.81, 4.0]], "Ti": [[4.49, 7.97, 3.68], [5.92, 5.06, 7.09], [1.39, 9.2, 7.08], [5.04, 6.13, 9.68], [1.76, 1.4, 1.16], [2.11, 4.3, 3.1], [8.34, 10.31, 9.88]]}}, "density": {"method": "The volume that VASP's r²SCAN+rVV10 gave after the learned potential's quench.", "known_error": "It was 4% from the measured density (root mean square) in 45 oxide glasses and dense films.", "g_per_cm3": 2.35}, "thermal_conductivity": {"method": "Calculated by the harmonic theory of Allen and Feldman, in r²SCAN+rVV10 without spin, by our plane-wave PAW DFT code. That relaxed the cell's atoms again at its volume, to 0.003 eV/Å, and found its force constants by perturbation theory, at 500 eV and Γ. They were interpolated to 4×4×4 wavevectors, with the long-ranged forces of the Born charges. A mode's diffusivity sums its couplings to the others by the heat flux, and we gave that sum's delta function a Gaussian's standard deviation of 1.6 meV, which is four spacings of the lower half of the modes. The modes have Bose–Einstein statistics, and the structure is frozen at every temperature. Anharmonicity, the long free paths of sound waves, any electrons' heat and a film's interfaces are left out.", "known_error": "It usually reads low, and it failed its check on films. For about 55 bulk oxide glasses at room temperature, it gave a median 0.8 of the measured value, and 0.65 to 1.1 for eight in ten. About a quarter of those were measured as diffusivities, which we multiplied by our own heat capacities. For 19 oxide and nitride films the median was 0.8 too, but that range was 0.5 to 1.6, and it predicted the changes between one laboratory's films no better than assuming none. In–Zn and In–Ga–Zn oxides read 0.45 to 0.75, and no oxide of Hf or Zr could be checked. Other temperatures are nearly unchecked, and the cold values can be much lower still, as Si₃N₄'s was at 100 K.", "at_300_k_w_per_m_k": 0.686, "along_x_y_and_z_at_300_k_w_per_m_k": [0.657, 0.634, 0.768], "by_temperature_w_per_m_k": {"100 K": 0.357, "150 K": 0.48, "200 K": 0.568, "250 K": 0.635, "300 K": 0.686, "400 K": 0.762, "500 K": 0.812, "600 K": 0.846}}, "dielectric_response": {"method": "Perturbation theory in r²SCAN+rVV10 by our DFT code, on a shifted 2×2×2 mesh, with the ions' part from the harmonic modes at Γ. One soft mode can dominate that part in a cell.", "known_error": "These weren't themselves checked against measurements. In 356 oxide cells both constants were a median 2% above those of a method in VASP, whose static constant erred by about 25% against measured oxides. That one was 1.6 to 1.8 times too high for five of nine films with much La or Zr, and only 0.4 to 0.6 of the four highest measured constants, those of Nb₂O₅, SrTa₂O₆, LaLuO₃ and a bismuth borate.", "electronic_dielectric_constant": 2.54, "static_dielectric_constant": 5.26, "mean_born_charges_e": {"B": 2.47, "O": -1.75, "Si": 3.45, "Ti": 3.88}}, "run_times": ["r²SCAN+rVV10 relaxation, perturbation theory with a field and Allen–Feldman sums in our DFT code (97 atoms): 455 s on 16 vCPUs (AMD EPYC)."]}